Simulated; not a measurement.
{"material": "amorphous SiO₂/largely crystalline HfO₂ with an oxide layer of 75% Tl and 25% Sc", "family": "dipole layers between amorphous silica and largely crystalline hafnia", "design": {"dopant": "Sc", "codopant": "Tl", "share": 75}, "added_cations_1e14_per_cm2": {"Sc": 1.81, "Tl": 5.44}, "method": "Learned potentials made this structure. NEP89 quenched the two films, and PET-MAD relaxed them, and then, with every mass set to 25 u, melted the middle of the stack at 5000 K, held it at 3200 K for 4.5 ps, cooled it to 1400 K in 9 ps and then to 100 K, and relaxed it. r²SCAN at 500 eV (PAW, Γ point, dipole correction) then relaxed it for up to 12 steps, towards 0.12 eV/Å. Atoms tagged 0 stayed where the potentials put them, and those tagged 2 moved as one body. The undoped stacks' and crystalline oxides' values were calculated beforehand in the DFT code, with the same PAW files. A threshold shift is the vacuum step of a blank, which is the same stack with a layer of HfO₂, less this stack's.", "check_against_measurements": "This method missed its check: for six elements, differences between mean shifts were 0.32 V off, where 0.25 was allowed and predicting no change gives 0.44. That supports a large change's direction, and not its size. The other quantities are unchecked. Measured with Sc alone, in other stacks: −0.05 V for a whole film of its oxide, with fixed charge taken out (Adachi et al., ECS Transactions 11(4), 157, 2007). No measured shift was compared for Tl.", "limits": "There is no silicon channel, gate metal or fixed charge, and the layer was put at the interface by hand. The potentials have no explicit long-range electrostatics. PET-MAD's energies favour large dipoles more than r²SCAN's do, so it probably exaggerates differences between layers. The slab's free faces can set its gap. The melt's height is fixed by an assumed volume for each oxide, which the added thickness mostly repeats.", "note": "This is one small glass. Its step scatters from glass to glass by 0.6 to 1.2 V, depending on the layer, so only the mean of many is a prediction. A state's shares are as the DFT code divides it among the atoms, and another division would give other shares.", "zero_of_the_shifts": "The blank only adds HfO₂ to HfO₂, which should shift nothing, yet its vacuum step lies 0.26 ± 0.05 V from that of the stack with no layer, for an unknown cause. So the zero of these shifts is unsure by about that much, and those from the blank were mostly more negative than the measured ones.", "threshold_shift_of_all_cells_V": {"mean": -1.043, "standard_error": 0.072, "cells": 125, "mean_from_the_stack_with_no_layer": -0.776}, "r2SCAN": {"vacuum_step_hafnia_less_silica_eV": -0.348, "slab_gap_eV": 3.283, "highest_filled_state_shares": {"O": 0.95, "Si": 0.0, "Hf": 0.04, "Tl": 0.01, "Sc": 0.0}, "lowest_empty_state_shares": {"O": 0.27, "Si": 0.01, "Hf": 0.06, "Tl": 0.66, "Sc": 0.0}, "threshold_shift_V": -0.706, "largest_force_left_eV_per_angstrom": 0.689, "dopants": {"Sc": {"effective_coordination_number": 4.64, "oxygen_bond_angstrom": 2.044, "share_of_its_oxygens_on_Si": 0.2, "share_of_its_oxygens_on_Hf": 0.8}, "Tl": {"effective_coordination_number": 3.18, "oxygen_bond_angstrom": 2.566, "share_of_its_oxygens_on_Si": 0.33, "share_of_its_oxygens_on_Hf": 0.78}}, "Si_O_Si_bridges": 46, "oxygens_on_one_Si": 4, "O_O_bonds": 0}, "structure_from_the_learned_potentials": {"cell_angstrom": [10.5, 10.5, 29.0], "elements": "O Si O O O Si Si Si Si O O Si O O Si O O Si O O O Si O O O O O Si Si Si O O O O O Si O Si O Si O O O Si Si O O O Si Si O O Si O Si O O O O O O Si O O Si O O O O O O Si Hf O O Hf O Hf O Hf O O Hf O Hf O O O O O Hf Hf Hf O O Hf O O O Hf O Hf O Hf O O O O Hf Hf Hf Hf O Hf O O O Hf O O O O O Hf O Hf O O O O Hf O O O O Hf O O O O O Hf O O O O Tl Sc Sc Tl O O Tl O Tl Tl O Tl", "tags": "00010110100001111010110111100011010001011100000110011110100001100101011122221121112222111111222122112222111122111222211221212211111221112122221111111111111111", "positions_angstrom": [[9.705, 2.914, 5.264], [5.353, 4.503, 6.674], [2.316, 9.972, 5.788], [6.284, 3.58, 10.549], [0.91, 6.389, 7.604], [9.286, 6.188, 12.032], [5.102, 0.364, 12.984], [0.956, 6.766, 6.005], [1.609, 7.093, 11.612], [6.154, 0.969, 7.87], [7.594, 1.298, 5.702], [10.492, 2.656, 8.414], [0.578, 3.699, 7.318], [7.496, 8.52, 10.32], [5.031, 2.656, 11.021], [1.518, 7.242, 10.0], [2.077, 10.137, 10.318], [9.18, 1.547, 6.04], [5.409, 9.906, 9.847], [6.654, 5.392, 6.295], [1.346, 3.28, 11.484], [2.302, 9.919, 11.928], [1.204, 1.643, 8.792], [8.997, 10.072, 12.696], [8.209, 6.421, 13.195], [5.535, 1.815, 12.309], [9.684, 4.594, 12.119], [7.882, 5.614, 7.3], [3.874, 9.891, 6.325], [2.011, 6.292, 8.79], [0.126, 7.097, 12.256], [6.33, 6.209, 9.943], [5.508, 2.968, 6.157], [2.348, 5.696, 11.974], [10.183, 0.298, 5.691], [0.75, 9.684, 6.254], [4.953, 0.424, 5.622], [7.68, 7.098, 9.617], [9.308, 1.839, 7.639], [2.467, 4.361, 11.055], [10.078, 0.038, 10.168], [3.878, 3.703, 11.427], [0.666, 5.363, 5.182], [6.073, 1.426, 6.304], [3.725, 6.947, 6.487], [9.153, 5.271, 6.456], [5.13, 4.514, 8.296], [2.275, 4.833, 9.499], [10.235, 3.315, 11.306], [10.303, 4.247, 5.997], [4.221, 5.457, 6.03], [9.914, 3.386, 9.726], [0.93, 0.086, 9.261], [7.647, 0.602, 10.717], [6.318, 4.674, 9.383], [3.804, 10.355, 7.889], [9.56, 2.002, 11.935], [2.442, 7.147, 5.551], [4.506, 8.368, 6.25], [0.769, 9.697, 7.887], [0.193, 8.203, 5.788], [6.685, 9.815, 10.808], [6.12, 9.7, 12.343], [7.91, 7.113, 7.951], [4.909, 0.551, 8.839], [2.476, 8.306, 12.198], [7.689, 4.542, 8.522], [4.463, 1.802, 9.761], [3.37, 6.848, 8.084], [3.687, 0.113, 12.29], [8.879, 6.415, 10.462], [9.135, 0.514, 11.406], [0.964, 6.545, 23.38], [0.956, 2.543, 21.812], [0.964, 5.068, 21.996], [4.462, 1.291, 23.392], [4.789, 3.574, 17.981], [8.716, 7.361, 16.038], [2.714, 5.394, 23.812], [1.033, 2.382, 19.592], [4.343, 8.974, 17.93], [6.074, 3.773, 20.199], [6.212, 3.954, 22.286], [6.214, 0.143, 23.818], [0.961, 1.288, 23.392], [7.96, 10.321, 21.998], [1.069, 9.057, 18.175], [2.719, 3.582, 20.134], [2.729, 1.032, 20.032], [9.717, 1.253, 19.322], [6.145, 4.907, 18.473], [2.726, 10.241, 18.563], [7.963, 6.544, 23.382], [4.459, 7.792, 21.804], [0.962, 10.323, 21.99], [9.89, 4.902, 18.431], [2.711, 2.585, 23.766], [7.958, 2.544, 21.806], [0.741, 3.54, 17.953], [6.078, 10.387, 18.449], [6.215, 7.834, 23.76], [7.962, 1.292, 23.39], [4.463, 10.319, 22.003], [2.712, 3.952, 22.29], [9.85, 3.687, 20.172], [6.94, 8.206, 15.33], [9.111, 8.322, 17.732], [7.981, 3.966, 18.304], [6.212, 9.206, 22.288], [9.712, 9.209, 22.276], [5.589, 7.555, 16.643], [4.421, 2.467, 19.657], [7.791, 0.364, 17.634], [4.463, 6.539, 23.387], [2.706, 7.837, 23.757], [9.705, 2.588, 23.768], [7.958, 7.794, 21.797], [0.731, 7.732, 19.656], [1.323, 1.018, 17.844], [9.714, 5.399, 23.81], [4.462, 5.068, 21.997], [6.261, 1.3, 19.784], [9.713, 7.839, 23.747], [4.706, 7.686, 19.647], [4.459, 2.54, 21.807], [2.711, 9.205, 22.282], [6.408, 6.471, 19.864], [10.178, 7.999, 15.002], [1.128, 6.172, 18.564], [6.142, 9.128, 20.167], [8.001, 7.821, 19.634], [9.714, 0.144, 23.808], [6.213, 5.392, 23.81], [10.032, 0.241, 15.875], [2.768, 8.606, 20.052], [9.89, 10.34, 17.842], [2.708, 0.142, 23.811], [4.529, 6.384, 18.114], [7.962, 5.071, 21.995], [0.965, 7.793, 21.793], [6.209, 2.585, 23.761], [9.711, 3.956, 22.291], [6.68, 8.298, 18.029], [9.418, 6.453, 19.731], [1.216, 10.458, 12.955], [6.705, 5.926, 16.673], [8.17, 4.308, 14.67], [8.049, 2.428, 19.721], [10.324, 9.728, 14.119], [7.563, 0.955, 15.085], [5.156, 0.363, 14.567], [4.374, 0.976, 17.995], [4.119, 2.371, 15.843], [9.531, 5.592, 16.524], [1.982, 6.169, 16.422], [0.804, 2.425, 15.76], [9.634, 9.044, 20.144], [5.889, 7.168, 13.168]]}, "structure_after_r2SCAN": {"cell_angstrom": [10.5, 10.5, 29.0], "elements": "O Si O O O Si Si Si Si O O Si O O Si O O Si O O O Si O O O O O Si Si Si O O O O O Si O Si O Si O O O Si Si O O O Si Si O O Si O Si O O O O O O Si O O Si O O O O O O Si Hf O O Hf O Hf O Hf O O Hf O Hf O O O O O Hf Hf Hf O O Hf O O O Hf O Hf O Hf O O O O Hf Hf Hf Hf O Hf O O O Hf O O O O O Hf O Hf O O O O Hf O O O O Hf O O O O O Hf O O O O Tl Sc Sc Tl O O Tl O Tl Tl O Tl", "tags": "00010110100001111010110111100011010001011100000110011110100001100101011122221121112222111111222122112222111122111222211221212211111221112122221111111111111111", "positions_angstrom": [[9.705, 2.914, 5.264], [5.353, 4.503, 6.674], [2.316, 9.972, 5.788], [6.219, 3.589, 10.594], [0.91, 6.389, 7.604], [9.298, 6.206, 12.028], [5.077, 0.172, 12.91], [0.956, 6.766, 6.005], [1.693, 7.102, 11.607], [6.154, 0.969, 7.87], [7.594, 1.298, 5.702], [10.492, 2.656, 8.414], [0.578, 3.699, 7.318], [7.557, 8.555, 10.242], [5.004, 2.602, 11.071], [1.536, 7.259, 9.996], [2.079, 10.071, 10.176], [9.18, 1.547, 6.04], [5.436, 9.856, 9.763], [6.654, 5.392, 6.295], [1.211, 3.59, 11.598], [2.328, 9.999, 11.771], [1.204, 1.643, 8.792], [9.088, 10.072, 12.517], [8.322, 6.807, 13.162], [5.468, 1.725, 12.361], [9.321, 4.565, 12.081], [7.882, 5.614, 7.3], [3.874, 9.891, 6.325], [2.011, 6.292, 8.79], [0.281, 6.787, 12.286], [6.388, 6.192, 9.977], [5.508, 2.968, 6.157], [2.672, 5.831, 11.909], [10.183, 0.298, 5.691], [0.75, 9.684, 6.254], [4.953, 0.424, 5.622], [7.721, 7.109, 9.603], [9.308, 1.839, 7.639], [2.488, 4.434, 11.079], [10.024, 0.068, 10.03], [3.791, 3.582, 11.465], [0.666, 5.363, 5.182], [6.073, 1.426, 6.304], [3.725, 6.947, 6.487], [9.153, 5.271, 6.456], [5.13, 4.514, 8.296], [2.286, 4.839, 9.5], [10.126, 3.408, 11.307], [10.303, 4.247, 5.997], [4.221, 5.457, 6.03], [9.924, 3.434, 9.697], [0.915, 0.092, 9.216], [7.606, 0.66, 10.623], [6.318, 4.656, 9.397], [3.804, 10.355, 7.889], [9.56, 2.01, 11.852], [2.442, 7.147, 5.551], [4.506, 8.368, 6.25], [0.769, 9.697, 7.887], [0.193, 8.203, 5.788], [6.711, 9.82, 10.719], [6.195, 9.636, 12.245], [7.91, 7.113, 7.951], [4.909, 0.551, 8.839], [2.304, 8.434, 12.245], [7.689, 4.542, 8.522], [4.479, 1.783, 9.77], [3.37, 6.848, 8.084], [3.835, -0.043, 11.951], [8.952, 6.498, 10.445], [9.109, 0.559, 11.265], [0.896, 7.388, 22.699], [0.888, 3.386, 21.131], [0.896, 5.912, 21.316], [4.394, 2.134, 22.712], [4.717, 4.445, 17.264], [8.75, 7.845, 15.278], [2.646, 6.238, 23.132], [0.968, 3.167, 18.958], [4.288, 9.85, 17.31], [5.976, 4.654, 19.5], [6.144, 4.798, 21.605], [6.146, 0.986, 23.138], [0.892, 2.131, 22.711], [7.892, 11.165, 21.317], [1.027, 9.832, 17.49], [2.651, 4.438, 19.457], [2.676, 1.863, 19.379], [9.654, 2.065, 18.742], [6.032, 5.814, 17.803], [2.664, 11.05, 17.917], [7.895, 7.387, 22.702], [4.391, 8.635, 21.124], [0.894, 11.166, 21.31], [9.925, 5.732, 17.856], [2.643, 3.428, 23.086], [7.889, 3.388, 21.126], [0.718, 4.327, 17.332], [5.981, 11.253, 17.858], [6.147, 8.677, 23.079], [7.894, 2.136, 22.71], [4.395, 11.162, 21.323], [2.644, 4.796, 21.61], [9.762, 4.5, 19.504], [7.133, 8.94, 14.693], [9.044, 8.954, 17.046], [7.89, 4.791, 17.625], [6.144, 10.049, 21.607], [9.643, 10.052, 21.596], [5.589, 8.564, 15.909], [4.335, 3.347, 18.984], [7.754, 1.175, 17.141], [4.395, 7.382, 22.707], [2.638, 8.68, 23.077], [9.637, 3.432, 23.088], [7.89, 8.637, 21.117], [0.672, 8.534, 18.98], [1.202, 1.787, 17.259], [9.645, 6.243, 23.13], [4.394, 5.911, 21.316], [6.164, 2.167, 19.177], [9.645, 8.683, 23.067], [4.642, 8.537, 18.946], [4.391, 3.384, 21.126], [2.643, 10.048, 21.602], [6.353, 7.336, 19.171], [10.448, 8.521, 14.629], [1.094, 6.978, 17.895], [6.065, 9.969, 19.507], [7.949, 8.64, 18.918], [9.646, 0.988, 23.127], [6.144, 6.236, 23.13], [9.929, 1.028, 15.362], [2.698, 9.466, 19.39], [9.803, 11.089, 17.334], [2.64, 0.986, 23.13], [4.521, 7.298, 17.357], [7.894, 5.915, 21.314], [0.896, 8.637, 21.113], [6.141, 3.429, 23.081], [9.642, 4.8, 21.611], [6.617, 9.222, 17.366], [9.384, 7.283, 19.13], [1.4, 10.92, 12.679], [6.675, 6.787, 15.997], [7.93, 4.449, 15.134], [7.979, 3.235, 19.069], [10.508, 10.29, 13.882], [7.542, 1.001, 14.496], [4.86, -0.114, 14.462], [4.286, 1.856, 17.35], [4.491, 3.118, 15.196], [9.51, 6.102, 15.896], [1.911, 7.107, 15.643], [0.974, 3.14, 15.246], [9.569, 9.904, 19.393], [5.933, 7.036, 12.91]]}, "run_times": ["melt and quench of 2 cells with the learned potential PET-MAD, 64 runs (158 atoms): 2,250 to 5,019 s each on 4 vCPUs (AMD EPYC, Intel Xeon).", "r²SCAN relaxation, 125 runs (158 atoms): 89 to 966 s each on 16 vCPUs (AMD EPYC, Intel Xeon).", "HSE06 single point, 4 runs (158 atoms): 521 to 695 s each on 16 vCPUs (AMD EPYC, Intel Xeon)."]}